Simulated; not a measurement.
{"subject": "Segregation of Al to the coincidence interface of Cu(111) with N-terminated TiN(111)", "series": ["Guests at the coincidence interface of Cu(111) with N-terminated TiN(111), in which the guest changes", "Al at the interfaces of Cu (fcc), in which the other material or the faces that meet changes"], "method": "Plane-wave PAW r²SCAN, at a cutoff of 510 eV, with no spin–orbit coupling, zero-point energy or entropy. The periodic cell has 147 sites and one guest for every 0.66 nm² of the interface, 8.8 Å from its images. Its size is fixed, and its second interface, whose atoms are held, is 14.0 Å away across the Cu. The learned potential PET-MAD proposed forms at the interface from 19 starts. r²SCAN relaxed 4 of those forms, mostly the likeliest to be lowest. The perfect crystal, in a cell of 108 sites, was searched likewise. The starts had the guest both on sites and in holes, and an atom that it replaces goes to the perfect crystal. A guest beside a vacancy wasn't tried, and a large one may lie lower there. Nor was it tried on the sites of the TiN or inside that, where it may lie lower. Relaxations ran to 0.015 eV/Å, looser than the program's default, on 6 k-points with a Gaussian smearing of 0.25 eV. Each energy is a single point on 36 k-points, at a smearing of 0.15 eV, with a search for lower electronic states, extrapolated to no smearing. In those the program solves a few k-points and interpolates to the rest, which isn't its default, and the search's trials take a coarser mesh. The other cells' meshes are about as dense. The other methods are such single points on r²SCAN's lowest structures, scaled to their own volume of Cu: PBEsol (480 eV, lengths × 0.9964) and RPBE (480 eV, lengths × 1.0269). Neighbours are an element's atoms up to 1.25 times as far as its nearest. A segregation energy is a form's energy less that of the guest's lowest form in the perfect crystal, so a negative one means that the interface binds it. Whether the guest would dissolve or precipitate isn't tested.", "known_errors": "In our tests on 6 cases at interfaces, twice the area moved the lowest segregation energy by 0.04 eV on average (8% of the mean size, and at most 0.11 eV), and the change in the work of separation by 0.07 eV on average (8% of the mean size, and at most 0.18 eV). Harder searches on other potentials found a form over 0.05 eV lower, in the bulk or at the interface, in none of 20 random cases, and on the faces in 4 of 20. None of those tests had a compound wire or SiO2. ", "lab_check": "Too few measurements could be compared to pass or fail our segregation energies at interfaces. Against the only one, a loosely measured enthalpy at Al's interface with Al₂O₃, r²SCAN bound the guest too weakly, by 57% of the measured size.", "clean_interface": {"method": "r²SCAN", "surface_cells_of_wire_and_partner": [4, 3], "angle_between_their_shortest_lattice_vectors_deg": 30.0, "wire_strain_percent": 0, "partner_principal_strains_percent": [-2.4, -2.4], "wire_thickness_A": 14.0, "partner_thickness_A": 8.9, "wire_atoms_in_a_full_layer": 12, "wire_atoms_added_at_the_interface": 0, "wires_outer_layers": [{"atoms": 12, "spacing_from_the_partners_first_layer_A": 1.69}], "pairs_across_the_interface": {"Cu-N": {"shortest_A": 1.9, "within_2.44_A": {"pairs_per_nm2": 31.6, "mean_A": 2.13}}, "Cu-Ti": {"shortest_A": 2.81, "within_3.5_A": {"pairs_per_nm2": 27.1, "mean_A": 3.06}}}, "work_of_separation_J_m2": 2.07, "work_of_parting_one_layer_within_the_wire_J_m2": 3.47, "found_by": "learned potentials' searches over translations and the number of the wire's atoms, with the lowest forms relaxed in r²SCAN. The orientation and termination were chosen, and the interface was kept sharp."}, "in_the_perfect_crystal": [{"form": "in place of Cu", "r²SCAN": {"site_without_the_guest": {"neighbours": "12 Cu at a mean 2.53 Å", "Voronoi_volume_A3": 11.4}, "guest_to_neighbours_A": {"Cu": [2.54, 2.54, 2.54, 2.54, 2.54, 2.54, 2.54, 2.54, 2.54, 2.54, 2.55, 2.55]}, "guest_Voronoi_volume_A3": 11.7, "largest_move_of_the_host_A": 0.02, "guest_Bader_charge_e": 1.75, "guest_Hirshfeld_moment_muB": 0.0}, "PBEsol": {"guest_Hirshfeld_moment_muB": 0.0}, "RPBE": {"guest_Hirshfeld_moment_muB": 0.0}}], "at_the_interface": [{"form": "in place of Cu, 0.8 Å from the plane", "such_places_per_nm2": 13.55, "r²SCAN": {"site_without_the_guest": {"neighbours": "2 N at a mean 2.17 Å, 9 Cu at a mean 2.53 Å and 3 Ti at a mean 3.28 Å", "Voronoi_volume_A3": 10.9}, "guest_to_neighbours_A": {"N": [1.95, 1.95], "Cu": [2.55, 2.56, 2.57, 2.57, 2.58, 2.58, 2.66, 2.7, 2.7]}, "guest_Voronoi_volume_A3": 10.7, "largest_move_of_the_host_A": 0.15, "guest_Bader_charge_e": 2.07, "guest_Hirshfeld_moment_muB": 0.0, "segregation_energy_eV": -0.5}, "PBEsol": {"guest_Hirshfeld_moment_muB": 0.0}, "RPBE": {"guest_Hirshfeld_moment_muB": 0.0}}, {"form": "in place of Cu, 1.0 Å from the plane (the tightest site)", "such_places_per_nm2": 4.52, "r²SCAN": {"site_without_the_guest": {"neighbours": "1 N at a mean 1.90 Å and 9 Cu at a mean 2.50 Å", "Voronoi_volume_A3": 10.6}, "guest_to_neighbours_A": {"N": [1.84], "Cu": [2.47, 2.47, 2.47, 2.52, 2.52, 2.52, 2.57, 2.57, 2.57]}, "guest_Voronoi_volume_A3": 10.7, "largest_move_of_the_host_A": 0.03, "guest_Bader_charge_e": 1.94, "guest_Hirshfeld_moment_muB": 0.0, "segregation_energy_eV": -0.12}}, {"form": "in place of Cu, 2.9 Å from the plane (the roomiest site)", "such_places_per_nm2": 4.52, "r²SCAN": {"site_without_the_guest": {"neighbours": "12 Cu at a mean 2.53 Å", "Voronoi_volume_A3": 11.5}, "guest_to_neighbours_A": {"Cu": [2.53, 2.53, 2.53, 2.53, 2.53, 2.53, 2.55, 2.55, 2.55, 2.57, 2.57, 2.57]}, "guest_Voronoi_volume_A3": 11.7, "largest_move_of_the_host_A": 0.02, "guest_Bader_charge_e": 1.8, "guest_Hirshfeld_moment_muB": 0.0, "segregation_energy_eV": -0.01}}, {"form": "in place of Cu, 2.9 Å from the plane", "such_places_per_nm2": 13.55, "r²SCAN": {"site_without_the_guest": {"neighbours": "12 Cu at a mean 2.52 Å", "Voronoi_volume_A3": 11.4}, "guest_to_neighbours_A": {"Cu": [2.46, 2.52, 2.53, 2.53, 2.53, 2.53, 2.54, 2.55, 2.56, 2.56, 2.56, 2.57]}, "guest_Voronoi_volume_A3": 11.6, "largest_move_of_the_host_A": 0.02, "guest_Bader_charge_e": 1.83, "guest_Hirshfeld_moment_muB": 0.0, "segregation_energy_eV": -0.01}}], "lowest_form": {"segregation_energy_eV": {"r²SCAN": -0.5, "PBEsol": -0.63, "RPBE": -0.49}, "agreement": "The methods agree on the sign. In r²SCAN, PBEsol and RPBE the interface binds the guest. They span 0.14 eV, or 22% of the largest."}, "cohesion": {"method": "The cell is parted between its two materials by 13 Å of vacuum, with a dipole correction, and relaxed. The change in the work of separation is the guest's energy on the faces less that in its lowest form at the interface (Rice and Wang's measure), so a positive one strengthens it and a negative one embrittles it. This is ideal brittle parting, with no plasticity, and it matters only as far as the guest gathers there. r²SCAN relaxed 4 of the potential's forms on the faces. The two materials stay joined at the cell's second interface.", "lab_check": "This sort missed its lab check, of the sign of a guest's effect on adhesion. With the guest in the lowest form that counted on either face, r²SCAN (in some cases r²SCAN+rVV10) had the right sign in 12 of 13 cases where it lowers a measured adhesion, and in 6 of 11 where it raises one (3 of 11 before we found values on oxides' faces unsound, and stopped counting them). With the guest kept on the wire's face those were 9 of 13 and 9 of 11. Most of the measurements are loose, and a bare face can be far more reactive than a real one.", "doubts": ["Some of these results are doubtful; see the notes after them."], "with_the_guest_on_the_face_of_the_wire": {"form": "in place of Cu, 0.1 Å beyond the outermost plane of the face of Cu", "r²SCAN": {"site_without_the_guest": {"neighbours": "9 Cu at a mean 2.52 Å"}, "guest_to_neighbours_A": {"Cu": [2.54, 2.54, 2.54, 2.54, 2.54, 2.54, 2.63, 2.63, 2.63]}, "largest_move_of_the_host_A": 0.03, "guest_Bader_charge_e": 1.37, "guest_Hirshfeld_moment_muB": 0.0, "change_in_work_function_eV": 0.0, "segregation_energy_eV": -0.17}, "PBEsol": {"guest_Hirshfeld_moment_muB": 0.0}, "RPBE": {"guest_Hirshfeld_moment_muB": 0.0}, "change_in_work_of_separation_eV_per_guest": {"r²SCAN": 0.33, "PBEsol": 0.45, "RPBE": 0.46}}, "with_the_guest_on_the_face_of_the_other_material": {"form": "added, 1.0 Å beyond the outermost plane of the face of TiN", "r²SCAN": {"guest_to_neighbours_A": {"N": [1.84, 1.84, 1.84]}, "largest_move_of_the_host_A": 0.23, "guest_Bader_charge_e": 2.16, "guest_Hirshfeld_moment_muB": 0.31, "change_in_work_function_eV": -1.93}, "PBEsol": {"guest_Hirshfeld_moment_muB": 0.19}, "RPBE": {"guest_Hirshfeld_moment_muB": 0.29}}, "notes_on_the_results": {"doubts": ["In r²SCAN, on the faces, the final single point has forces of up to 0.59 eV/Å, so the form may lie somewhat lower."]}}, "structure": {"about": "The lowest form at the interface, relaxed in r²SCAN, in Å, from the guest outwards. The interface is normal to z.", "cell": [[7.585, 4.379, 0.0], [-7.585, 4.379, 0.0], [0.0, 0.0, 22.909]], "atoms": "Al 0.00 0.00 0.00; N 0.07 1.41 1.34; N 0.07 -1.41 1.35; Cu -2.52 -0.01 -0.37; Cu 2.54 -0.01 -0.36; Cu -1.30 2.21 -0.23; Cu -1.30 -2.21 -0.23; Cu 1.27 -2.23 -0.23; Cu 1.27 2.24 -0.23; Cu 0.01 -1.45 -2.23; Cu -1.23 0.73 -2.28; Cu 1.26 0.73 -2.27; Ti 0.92 0.00 2.62; N -2.45 0.00 1.52; N 2.56 0.00 1.54; Ti -1.63 -1.46 2.49; Ti -1.63 1.46 2.50; Cu 0.00 2.92 -2.32; Cu 2.53 -1.47 -2.32; Cu -2.53 -1.47 -2.32; N -0.80 0.00 3.81; Ti 0.90 -2.91 2.48; Ti 0.90 2.91 2.47; N -2.47 -2.92 1.39; N -2.47 2.92 1.40; Cu 3.77 2.17 -0.23; Cu 3.79 -2.18 -0.23; N 1.75 1.47 3.81; N 1.75 -1.47 3.81; Ti 3.43 -1.46 2.46; Ti 3.43 1.46 2.46; Cu -1.26 -3.64 -2.32; Cu -3.79 0.74 -2.32; Cu 3.82 0.73 -2.32; Cu -1.24 -0.73 -4.35; Cu 1.27 -0.73 -4.35; Cu 0.02 1.46 -4.36; Ti -4.17 0.00 2.47; N -0.78 2.92 3.79; N -0.78 -2.92 3.79; Cu -5.02 0.00 -0.22; Cu 5.07 0.00 -0.22; Cu -2.51 1.46 -4.36; Cu 0.02 -2.91 -4.36; N -3.32 1.46 3.79; Ti 0.05 1.46 5.04; Ti 0.05 -1.46 5.04; N -3.32 -1.46 3.79; Cu 2.54 1.46 -4.36; N -5.00 1.46 1.38; N -5.00 -1.46 1.39; Ti -2.46 0.00 5.03; Ti 2.59 0.00 5.04; N 4.27 0.00 3.80; Cu -5.05 -1.46 -2.28; Cu 5.06 -1.46 -2.28; Cu -3.78 -0.73 -4.37; Cu -1.25 3.65 -4.37; Cu -2.51 -2.92 -4.38; Cu 3.81 -0.73 -4.37; Ti -2.47 -2.92 5.02; Ti -2.47 2.92 5.02; N 0.90 0.00 6.26; Cu 0.02 0.00 -6.42; Ti 5.95 0.00 2.47; N -1.63 1.46 6.26; N -1.63 -1.46 6.26; Cu -6.30 0.73 -2.32; Cu -5.04 1.46 -4.38; Cu -2.50 0.00 -6.43; Cu -1.24 2.19 -6.42; Cu -1.24 -2.19 -6.43; Cu 1.29 2.19 -6.42; Cu 1.29 -2.19 -6.43; Cu 2.55 0.00 -6.42; N -5.84 0.00 3.78; N 0.90 -2.92 6.25; N 0.90 2.92 6.26; Ti -5.00 1.47 5.01; Ti -5.01 -1.47 5.01; N 3.43 1.46 6.26; N 3.43 -1.46 6.26; N -4.16 0.00 6.25; Cu -7.58 0.00 -0.37; Ti -0.78 0.00 7.58; N -7.53 0.00 1.52; Cu -6.30 -0.73 -4.37; Cu -3.77 2.19 -6.43; Cu -3.77 -2.19 -6.43; Ti 1.73 1.46 7.58; Ti 1.73 -1.47 7.58; Ti -0.79 2.91 7.58; Ti -0.79 -2.92 7.58; Cu -5.03 0.00 -6.43; Cu 5.08 0.00 -6.43; Ti -3.32 1.46 7.58; Ti -3.32 -1.47 7.58; Cu 0.03 -1.46 -8.48; Cu -1.23 0.73 -8.49; Cu 1.29 0.73 -8.49; N 5.95 0.00 6.26; Ti 4.27 0.00 7.58; N 0.05 1.46 8.66; N 0.05 -1.46 8.67; N -2.48 0.00 8.52; N 2.58 0.00 8.52; Cu -2.50 -1.46 -8.49; Cu 0.03 2.91 -8.49; Cu 2.56 -1.46 -8.49; Ti -7.53 0.00 5.02; Cu -2.49 2.92 -8.48; Cu -3.76 0.73 -8.49; Cu -1.24 -3.65 -8.49; Cu 3.83 0.73 -8.49; N -2.48 -2.92 8.66; N -2.48 2.92 8.67; Ti -5.84 0.00 7.58; Cu -7.56 0.00 -6.43; Cu -5.03 -1.46 -8.48; N -5.00 1.46 8.66; N -5.00 -1.46 8.67; Cu 0.03 0.00 10.27; Cu -1.20 2.21 10.27; Cu -1.20 -2.21 10.27; Cu 1.33 2.17 10.27; Cu 1.33 -2.17 10.27; Cu -6.28 0.73 -8.49; Cu -1.22 -0.74 -10.54; Cu 1.29 -0.73 -10.55; Cu 0.04 1.46 -10.59; Cu -2.48 0.00 10.42; Cu 2.58 0.00 10.42; Cu -2.48 1.47 -10.55; Cu 0.05 -2.91 -10.54; Cu 2.58 1.47 -10.55; Cu -3.73 -2.17 10.27; Cu -3.73 2.17 10.27; Cu -3.76 -0.73 -10.55; Cu -1.23 3.65 -10.54; Cu 3.84 -0.74 -10.54; Cu -2.49 -2.92 -10.59; N -7.53 0.00 8.52; Cu -5.03 0.00 10.27; Cu 5.08 0.00 10.27; Cu -5.01 1.46 -10.59; Cu -6.27 -0.74 -10.54; Cu -7.53 0.00 10.42"}, "run_times": ["relaxations with the learned potential PET-MAD, which propose the guest's sites, 3 runs (108 to 147 atoms): 103 to 290 s each on 16 vCPUs (AMD EPYC, Intel Xeon).", "r²SCAN relaxation, 10 runs (108 to 147 atoms): 87 to 800 s each on 8 vCPUs (AMD EPYC).", "r²SCAN single point, with a search for lower electronic states, in the DFT code, 5 runs (108 to 147 atoms): 36 to 64 s each on one H200.", "PBEsol stresses of the perfect crystal, for its lattice, in the DFT code (1 atoms): 4 s on 16 vCPUs (AMD EPYC).", "PBEsol single point, with a search for lower electronic states, in the DFT code, 4 runs (108 to 148 atoms): 22 to 67 s each on one H200.", "RPBE stresses of the perfect crystal, for its lattice, in the DFT code (1 atoms): 5 s on 16 vCPUs (AMD EPYC).", "RPBE single point, with a search for lower electronic states, in the DFT code, 7 runs (108 to 148 atoms): 28 to 58 s each on one H200.", "RPBE single point, with a search for lower electronic states, in the DFT code (108 atoms): 30 s on one H100.", "r²SCAN single point, with a search for lower electronic states, in the DFT code, 6 runs (147 to 148 atoms): 46 to 127 s each on one H100.", "PBEsol single point, with a search for lower electronic states, in the DFT code, 4 runs (147 atoms): 28 to 62 s each on one H100.", "r²SCAN relaxation (147 atoms): 27 s on one H100.", "r²SCAN relaxation, 5 runs (147 to 148 atoms): 19 to 23 s each on one H200."]}